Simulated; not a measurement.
{"formula": "BaZn2(AsO4)2", "space_group": "P2_1/c", "property": "point defect", "of": {"defect": "Ba on Zn's site", "site": ["Zn", "4e", 0.4291, 0.0758, 0.7194]}, "method": {"name": "r²SCAN supercell at one k-point, searched from several starting structures in PBEsol, relaxed in VASP, given its energies by single points in our DFT code, corrected for its size, and set against HSE06's band edges", "program": "VASP 6.6.1 for the supercells' structures, with our DFT code for their energies, our DFT code for the band edges and the permittivity, and pydefect 0.10.1 for the correction", "known_error": "This sort of defect wasn't checked systematically, but donors' levels deeper than 0.1 eV were 0.4 eV from measured ones on average, and anion vacancies' 0.6 eV, and localised holes were up to 0.8 eV too deep; formation energies were 0.5 eV off for Schottky and Frenkel pairs, nearly all in halides, and a like calculation of neutral oxygen vacancies was 0.8 eV off. All those tests but the oxygen vacancies' had VASP's energies for the supercells, and not our DFT code's. The cells weren't relaxed again in our DFT code, which would usually change the energies only slightly. A capture's relaxation and emission peak are more sensitive to that."}, "notes": ["An electron that might trap itself beside it wasn't sought. Only the nearest neighbours are listed, so longer bonds may be left out. HSE06 often makes so wide a gap too narrow, by a few tenths of an eV or, in the widest, by over 2 eV, so levels may lie further from one edge or both than is given, and one just inside the true gap may be missed. The edges' error also passes into the formation energies of charged states, and of those with a shallow or localised carrier.", "The remaining notes are on the crystal's structure and ground state.", "The gap in r²SCAN is typically 20 to 30% too narrow, by our tests."], "caution": "Some of these results are doubtful; see the notes after them.", "structure": {"cell": {"a": 8.831, "b": 10.027, "c": 9.405, "beta": 91.41}, "sites": [["Ba", "4e", 0.2491, 0.0855, 0.1097], ["Zn", "4e", 0.0804, 0.6857, 0.0568], ["Zn", "4e", 0.4291, 0.0758, 0.7194], ["As", "4e", 0.0598, 0.0861, 0.7431], ["As", "4e", 0.4476, 0.7007, 0.067], ["O", "4e", 0.0093, 0.0638, 0.3076], ["O", "4e", 0.06, 0.1958, 0.6081], ["O", "4e", 0.0547, 0.6308, 0.6226], ["O", "4e", 0.2364, 0.08, 0.8174], ["O", "4e", 0.282, 0.6424, 0.0018], ["O", "4e", 0.4195, 0.1942, 0.5594], ["O", "4e", 0.4383, 0.6381, 0.6206], ["O", "4e", 0.4903, 0.1032, 0.2959]], "relaxed_in": "r²SCAN", "starting_structure": "a measured one from the Crystallography Open Database"}, "values": {"host_band_gap_eV": 5.2, "stable_charges": [1, 0], "further_charges_may_be_stable": true, "transition_levels": [{"charges": "+1/0", "above_valence_band_eV": 1.17, "below_conduction_band_eV": 4.02, "kind": "hole localised at the defect"}], "formation_energy_with_fermi_level_at_valence_band_top_eV": {"+2": null, "+1": 0.48, "0": 1.65}, "formation_energy_with_fermi_level_in_mid_gap_eV": 1.65, "growth_for_these_energies": {"favours_the_defect": "most", "chemical_potentials_from_elements_at_0_K_eV": {"Ba": -6.31, "Zn": -2.17}, "in_equilibrium_with": ["solid Ba₃(AsO₄)₂ from the Materials Project"]}, "opposite_growth": {"chemical_potentials_from_elements_at_0_K_eV": {"Ba": -7.18, "Zn": -2.51}, "in_equilibrium_with": ["solid Zn₃(AsO₄)₂ from the Materials Project"], "adds_to_formation_energy_eV": 0.54}, "unpaired_electrons": {"+1": 1, "0": 0}, "capture_of_a_carrier": {"charge_before": 1, "captures": "electron", "zero_phonon_line_eV": 4.02, "relaxation_energy_eV": 1.33, "mean_phonon_energy_meV": 54, "huang_rhys_factor": 24.9, "classical_barrier_to_nonradiative_capture_eV": 1.36, "emission_peak_if_radiative_eV": 2.69, "emission_width_at_300_K_eV": 0.71}}, "ground_state": {"method": "r²SCAN", "program": "our DFT code", "energy_above_hull_meV_per_atom": 0, "magnetic_order": "none"}, "notes_on_the_results": {"notes": ["Charges from +4 to −2 were calculated, in a supercell of 104 atoms whose images lie 12.7 Å apart. There, at one mean-value k-point, away from Γ, VASP relaxed 22 defect structures with PBEsol, and then, with r²SCAN, the best at each charge that the defect held. A relaxation stops, often at its first step in the second functional, once it is predicted to gain under 4 meV more in the first or 8 meV in the second, and that gain is counted. One that runs out of steps may have up to 50 meV left. The size correction (after Kumagai and Oba) uses a static permittivity of 7.2 to 7.5 by axis. Of two sites it is on the one that is lowest at a charge of 0, by 0.14 eV in PBEsol. Its other charges were started only there, and on another site its levels may differ.", "Aligned by the mean electrostatic potential, HSE06's valence-band top lies 0.90 eV below r²SCAN's, and its conduction-band bottom 0.44 eV above r²SCAN's, whose gap is 3.86 eV with the supercell's settings. Unless it is said below, a deep level stays put while those edges move, so its depth changes by that edge's shift.", "The formation energies and levels are from single points in our DFT code with r²SCAN, at the same k-point, on the structures that VASP relaxed: the perfect cell's and the defect's at charges of +3, +2, +1 and 0, and also as the trapped hole distorts it. The elements' energies are our DFT code's too, as the chemical potentials are. The structures, the spins, the orbitals that decide which states count and the relaxation that follows a capture are VASP's. So are r²SCAN's own gap and band edges above, and the energy by which the perfect crystal traps a carrier, which therefore compares only roughly with the energies here.", "At the level (+1/0) the hole is localised on a single O (one with 1 As and 2 Ba neighbours). Its energy is taken from the orbital that it empties, in the distorted cell with that orbital filled, since r²SCAN would spread it out, and moves with the valence-band top from r²SCAN to HSE06.", "At a charge of 0, it has 7 O at 2.57 to 3.10 Å, where Zn had 4 O at 1.92 to 1.98 Å, and lies 0.4 Å off the site, and one O atom has moved 1.1 Å away from the defect's site. At a charge of +1 the defect has the localised hole. 68% of its orbital is on one O, with 24% in all on two more O nearby. The first O's bond to As, of 1.68 Å, lengthens by 0.06 Å, and its 2 bonds to Ba, of 2.60 to 2.64 Å, lengthen by between 0.16 and 0.22 Å. The O moves 0.21 Å relative to those neighbours. Farther out, two O at 2.88 to 5.44 Å move most, by 0.35 to 0.43 Å.", "At a charge of +1 the defect can capture an electron from the conduction-band bottom, which frees 4.02 eV. The atoms then move, by 4.9 amu^½ Å in mass-weighted distance, and give 1.33 eV to phonons, so the emission peaks at 2.69 eV. Of that relaxation, 0.34 eV is the correction for the cell's size, mostly for the ions' polarisation beyond it. The motion and its forces are only those within the cell. By the forces that set off that motion, the phonons' mean energy is 54 meV, and so the Huang–Rhys factor is 25. That makes the band 0.63 eV wide at half its height in the cold, and 0.71 eV at 300 K. The two states' parabolas cross 1.4 eV up, which is the classical barrier to capture without light. Any error in HSE06's gap passes into these energies. Stiff modes rule the phonons' mean energy, so the Huang–Rhys factor is a lower bound. The electron is taken from its band's edge, though by this method it first traps itself in this crystal, by 0.52 eV, which would lower the zero-phonon line by as much. In our tests in GaN, this method's emission peaks were 0.15 to 0.9 eV too low.", "A state at a charge of +3 isn't counted, since this method can't put a further, loosely held hole on the same footing as the trapped first one.", "By this method a hole also traps itself in the perfect crystal, by 0.83 eV, so no more than the rest of its depth binds it to the defect.", "O₂ is taken as no richer than at 1000 K and 1 bar, and all else is at 0 K. The supercell's shape and volume were held, and the strain around this Ba reaches its images, so the formation energies may be too high or too low.", "With two or more holes, this defect may have a lower structure than the search found, since the atoms around it can then bond or move in more ways than were tried. So the values that this is likeliest to change aren't given, and the others are for the structures that were found."]}, "run_times": {"this_property": ["Our DFT code, r²SCAN single point (52 atoms, 16 k-points): 13 s on 16 vCPUs (AMD EPYC).", "Our DFT code, HSE06 single point (52 atoms, 8 k-points): 4.2 min on 32 vCPUs (AMD EPYC).", "Our DFT code, r²SCAN single point with band energies (52 atoms, 24 k-points, bands at 4 k-points): 19 s on 16 vCPUs (AMD EPYC).", "Our DFT code, r²SCAN DFPT Γ-point phonons, permittivity and Born charges with their ground state (52 atoms, 16 k-points, further k-points of its own for the field's response): 4.8 min on 16 vCPUs (AMD EPYC).", "pydefect, finite-size charge corrections, 28 runs: 2 to 8 s each on 4 vCPUs (AMD EPYC), summing to 80 s.", "Our DFT code, r²SCAN single point, 6 runs (104 atoms, 1 k-point): from 41 s (charged cell) to 3.6 min on 4 vCPUs (Intel Xeon), summing to 11 min.", "Our DFT code, r²SCAN single point with band energies (52 atoms, 24 k-points, bands at 12 k-points): 3.4 min on 4 vCPUs (Intel Xeon).", "Its runs, timed or not, include those on the perfect crystal, and any on an element, but not those behind its hull of competing phases."]}}